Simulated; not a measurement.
{"formula": "Ba2SnSe2S2", "space_group": "P2_1/m", "property": "lattice thermal conductivity", "of": {"temperature_K": 600}, "method": {"name": "the phonons' Boltzmann equation with three-phonon, four-phonon and isotope scattering, and wave-like tunnelling between branches, on forces from r²SCAN+rVV10", "program": "The DFT code, phono3py 4.13 and FourPhonon 1.3, with our own scripts for the force constants", "known_error": "In our tests near 300 K, some in PBEsol, crystals that were too anharmonic for this method or had imaginary modes came out at 0.3 to 4 times the measured value."}, "notes": ["The crystal is taken as perfectly ordered, and any mixing of its elements on one kind of site, as in a solid solution, would usually lower the conductivity, and greatly if their masses differ widely.", "An element's sites are numbered in the order in which the structure lists them.", "Wavevectors q are in the reciprocal axes of the conventional cell.", "The values leave out spin–orbit coupling.", "The remaining notes are on the crystal's structure and ground state.", "The gap in r²SCAN+rVV10 is typically 20 to 30% too narrow, by our tests."], "caution": "Some of these results are doubtful; see the notes after them.", "values": {"conductivity_W_per_m_K": null}, "structure": {"cell": {"a": 7.283, "b": 6.977, "c": 8.894, "beta": 108.18}, "sites": [["Ba", "2e", 0.2187, 0.25, 0.0555], ["Ba", "2e", 0.2428, 0.25, 0.5591], ["Sn", "2e", 0.7717, 0.25, 0.197], ["Se", "2e", 0.587, 0.25, 0.3917], ["Se", "2e", 0.5947, 0.25, 0.906], ["S", "4f", 0.0025, 0.0096, 0.7434]], "relaxed_in": "r²SCAN+rVV10", "starting_structure": "a guess, made by putting other elements into another crystal's structure, and relaxing or resizing it with learned potentials"}, "ground_state": {"method": "r²SCAN+rVV10", "program": "dft", "energy_above_hull_meV_per_atom": 0, "magnetic_order": "none"}, "notes_on_the_results": {"notes": ["The conductivity isn't settled, since at 600 K the calculated widths of its phonons are on average 13.0% of their frequencies, and we trust this perturbation theory only up to 8%. Without four-phonon scattering, whose calculated rates are unsure once they are so high, the mean width would be 6.1%. The fitted force constants give no imaginary phonon.", "The solution itself came to 0.41 W/(m K), as a mean over directions. That and the figures below may be far off, and count as no values. In our tests, crystals that were too anharmonic mostly came out at 0.4 to 0.9 times their measured conductivities, but CuI at 4 times. The force constants were fitted to the forces in 100 randomly displaced supercells, with Born charges found by perturbation theory with r²SCAN.", "By direction, the solution came to 0.39 W/(m K) along a, 0.37 along b and 0.46 along c.", "The heat capacity is 1.33 MJ/(m³ K). In displacements as large as classical thermal motion's, the cubic forces are 28% of the harmonic ones. The strongest bonds set that figure, which says little of a loosely held atom. Over all the modes, most of which carry little heat, the phonons' widths are on average 13.0% of their frequencies, and would be 6.1% without four-phonon scattering. Four-phonon collisions make 27% of the scattering of those that carry the heat.", "Half of the heat is carried by phonons below 25 cm⁻¹, and nine tenths below 171, in a spectrum that reaches 377 and whose widest gap runs from 278 to 344. Half is carried by free paths of over 6.4 nm, in modes that hold 0.59% of the heat capacity. Half is carried by phonons that are faster than 1.8 km/s, and half by those that live longer than 3.2 ps. These medians follow whichever modes still carry the heat, so more scattering can raise them.", "By frequency, in steps of 25 cm⁻¹ from zero, the shares of the heat are 45, 28, 6, 5, 3, 0, 2, 2, 1 and 2%, with 4% above 250. By branch, counted from the lowest at each wavevector, the first 6 carry 26, 25, 19, 2, 1 and 0%, and the other 36 together 26%.", "These are the 8 modes with the largest shares of the heat on this mesh of 567 wavevectors, each with its number of equivalent wavevectors, its frequency, speed and lifetime, and their joint share: branch 3 at q = (1/9, 0, 0), ×2, 16 cm⁻¹, 3.0 km/s, 21 ps, 4.7%; branch 1 at q = (1/9, 0, −1/7), ×2, 10 cm⁻¹, 2.1 km/s, 34 ps, 3.9%; branch 3 at q = (0, 0, 1/7), ×2, 20 cm⁻¹, 3.6 km/s, 9.9 ps, 3.3%; branch 2 at q = (0, 0, 1/7), ×2, 12 cm⁻¹, 2.9 km/s, 14 ps, 2.9%; branch 3 at q = (1/9, 0, −1/7), ×2, 25 cm⁻¹, 3.8 km/s, 7.4 ps, 2.6%; branch 2 at q = (0, 1/9, 0), ×2, 10 cm⁻¹, 1.9 km/s, 20 ps, 1.7%; branch 1 at q = (0, 0, 1/7), ×2, 10 cm⁻¹, 1.9 km/s, 18 ps, 1.6%; branch 2 at q = (1/9, 1/9, 0), ×4, 17 cm⁻¹, 2.2 km/s, 7.5 ps, 1.5%. The modes nearest Γ also stand for the longer waves that the mesh misses, so their shares, and those of the lowest frequencies, depend on the mesh. The four-phonon rates are sampled at random, so the lifetime and share of a mode that is scattered mostly that way can be far off.", "It would be 38% higher without four-phonon scattering, the same with one isotope of each element, and the same by relaxation times. Tunnelling between modes gives 38% of it, or 0.15 W/(m K), which is left out of the shares of the heat above. Our own correction for the longest sound waves, which phono3py's mesh samples poorly, gives 9% of the conductivity. In grains of 100 nm, whose walls scatter every phonon, it is 0.37 W/(m K), or 90% as much. That includes 0.15 W/(m K) of tunnelling, which was calculated again with the walls' scattering added to the modes' widths. Of the heat in those grains, tunnelling aside, half is carried below 28 cm⁻¹ and nine tenths below 187, and the lowest three branches carry 66%. With tunnelling, the conductivity within such a grain is 0.35 W/(m K) along a, 0.35 along b and 0.41 along c. Tunnelling isn't calculated again for the mean values without four-phonon scattering and with one isotope of each element, but is held at 0.15 W/(m K).", "By the fitted force constants, the lowest optical mode at Γ is 33 cm⁻¹, moving the atoms mostly along b, with 66% of its kinetic energy on Se (56% on Se2 and 10% on Se1) and 29% on Ba (20% on Ba2); and the lowest mode of the waves that double the cell, at q = (1/2, 0, 1/2), is 22 cm⁻¹, with 41% of its kinetic energy on Ba (24% on Ba2 and 17% on Ba1), 29% on Se (17% on Se2 and 12% on Se1) and 22% on Sn. Under 40 cm⁻¹ the fit can be off by tens of cm⁻¹, and can hide a weak instability. A mode can be low because its atoms are heavy, so these shares needn't show which atom is held most loosely.", "At 600 K its phonons are strongly damped. Heat then also shifts their frequencies, which is left out, and can change the value by a third or more.", "A separate calculation of its harmonic spectrum, by frozen waves, found no imaginary mode at its own wavevectors."]}, "run_times": {"this_property": ["Drawing of randomly displaced supercells: 2 s on 4 vCPUs (AMD EPYC).", "r²SCAN+rVV10 single point, 104 runs: from 10 s (42 atoms, 4 k-points) to 42 s (70 atoms, 12 k-points) on 16 vCPUs (AMD EPYC), summing to 30 min.", "r²SCAN DFPT permittivity and Born charges with their ground state (14 atoms, 36 k-points, further k-points of its own for the field's response): 81 s on 16 vCPUs (AMD EPYC).", "phono3py and FourPhonon, phonon Boltzmann transport with three-phonon scattering and randomly sampled four-phonon processes, after a fit of force constants to given forces (14 atoms, 567 three-phonon q-points): 4.7 min on 16 vCPUs (Intel Xeon).", "Together these used 9.7 vCPU-hours."]}}